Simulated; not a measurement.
{"formula": "Er2Ge2O7", "space_group": "P4_12_12", "property": "point defect", "of": {"defect": "interstitial H"}, "method": {"name": "HSE06 supercell at one k-point, with the atoms held where r²SCAN left them after a search in PBEsol, and corrected for its size", "program": "VASP 6.6.1, with our DFT code for the band gap and the permittivities, and pydefect 0.10.1 for the correction", "known_error": "Hydrogen's levels were 0.09 eV from measured ones on average in eight semiconductors, though in wide gaps it came out deep where a shallow state is also seen."}, "notes": ["Charges from +1 to −1 were calculated, in a supercell of 88 atoms whose images lie 9.6 Å apart. There, at one mean-value k-point, away from Γ, VASP relaxed eleven defect structures with PBEsol, and then, with r²SCAN, the best at each charge that the defect held. A relaxation stops, often at its first step in the second functional, once it is predicted to gain under 4 meV more in the first or 8 meV in the second, and that gain is counted. One that runs out of steps may have up to 50 meV left. The size correction (after Kumagai and Oba) uses a static permittivity of 10.1 to 11.7 by axis.", "Only its likeliest places were calculated, so a lower one may have been missed. Only the nearest neighbours are listed, so longer bonds may be left out.", "The remaining notes are on the crystal's structure and ground state.", "A real form can lie above another if it is made at high pressure or temperature. DFT can also misrank two forms, as r²SCAN puts rutile above anatase, and hcp Co above bcc.", "Er is calculated as trivalent, with its 4f electrons held in the core, so their moment and levels are left out. Its PAW file is pslibrary's, regenerated with an added f projector that was set by agreement with VASP.", "The gap in r²SCAN is usually too narrow, but the 4f levels that are left out, above all Pr's and Tb's, can really lie inside a wide gap, and make the real one narrower still."], "caution": "Some of these results are doubtful; see the notes after them.", "values": {"host_band_gap_eV": 5.77, "stable_charges": [1, -1], "transition_levels": [{"charges": "+1/-1", "above_valence_band_eV": 4.39, "below_conduction_band_eV": 1.38}]}, "structure": {"cell": {"a": 6.754, "c": 12.304}, "sites": [["Er", "8b", 0.1265, 0.3546, 0.1145], ["Ge", "8b", 0.1005, 0.151, 0.6315], ["O", "4a", 0.8041, 0.8041, 0], ["O", "8b", 0.0342, 0.0778, 0.872], ["O", "8b", 0.0645, 0.6623, 0.179], ["O", "8b", 0.1432, 0.3192, 0.2942]], "relaxed_in": "r²SCAN", "starting_structure": "a measured one from the Crystallography Open Database"}, "ground_state": {"method": "r²SCAN", "program": "our DFT code", "energy_above_hull_meV_per_atom": 16, "magnetic_order_without_4f_moments": "none"}, "notes_on_the_results": {"notes": ["VASP then ran HSE06 on four of the defect's structures and on the perfect cell, with the atoms held. Those are the states that were stable in r²SCAN or might become so, and the hybrid hasn't tested any other charge. The valence-band top is the perfect cell's highest level, moved by r²SCAN's step from its k-point to the true top, and the gap of 5.8 eV is HSE06's by our DFT code. The 4f electrons of Er are held in the core, so any band edge, level or trapping that they would bring is left out.", "As the Fermi level rises through the gap, the defect's charge goes from +1 to −1. (+1/−1) lies 4.39 eV above the valence-band top and 1.38 eV below the conduction-band bottom. It takes more than one electron at once (negative U), and there the charge 0 lies 0.75 eV higher.", "Counting from the valence-band top, the study from r²SCAN's energies, in the same gap, has (+1/−1) at 4.25 eV.", "At a charge of +1, it has 1 O at 1.06 Å. At a charge of −1, it has 1 Ge at 1.59 Å, and one O atom has moved 0.9 Å away from it.", "HSE06 often makes so wide a gap too narrow, by a few tenths of an eV or, in the widest, by over 2 eV, so levels may lie further from one edge or both than is given, and one just inside the true gap may be missed.", "The remaining notes are on the crystal's structure and ground state.", "The crystal lies 16 meV per atom above another structure of this formula, one built by analogy with a form of Ho₂Ge₂O₇, in space group Fd-3m."]}, "run_times": {"this_property": ["Our DFT code, r²SCAN single point (44 atoms, 16 k-points): 27 s on 4 vCPUs (Intel Xeon).", "Our DFT code, HSE06 single point (44 atoms, 8 k-points): 1.7 min on 16 vCPUs (Intel Xeon).", "Our DFT code, r²SCAN single point with band energies (44 atoms, 75 k-points, bands at 4 k-points): 20 s on 16 vCPUs (Intel Xeon).", "Our DFT code, r²SCAN DFPT Γ-point phonons, permittivity and Born charges with their ground state (44 atoms, 16 k-points, 72-point k-mesh for the field's response in a reduced basis): 38 min on 16 vCPUs (Intel Xeon).", "pydefect, finite-size charge corrections, 20 runs: 2 to 4 s each on 4 vCPUs (AMD EPYC), summing to 52 s.", "Its runs, timed or not, include those on the perfect crystal, and the semilocal search for the defect's structures."]}}